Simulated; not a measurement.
{"formula": "HgC3NH4Cl2", "space_group": "P-1", "property": "band gap under pressure", "method": {"name": "r²SCAN+rVV10, from cells of slightly less and more volume with the shape and atoms relaxed, at 0 K", "program": "dft", "known_error": "In our tests of r²SCAN on nine mostly stiff crystals without moments, the gap's dE/d ln V was on average 1.0 eV from the measured one and its dE/dP 7 meV per GPa, though a soft crystal's error per GPa can be many times that."}, "notes": ["Its molecules, chains or layers are only weakly bound to one another, so the modulus, and any slope per GPa, is rough.", "The slopes leave out spin–orbit coupling, which can change them.", "The remaining notes are on the crystal's structure and ground state.", "In a crystal of molecules, the gap in r²SCAN+rVV10 was typically 35 to 45% narrower than by G₀W₀ in our tests."], "values": {"gap_slope_with_pressure_meV_per_GPa": -152, "gap_slope_with_log_volume_eV": 2.05, "least_direct_gap_slope_with_log_volume_eV": 1.82, "hydrostatic_bulk_modulus_GPa": 13.6}, "structure": {"cell": {"a": 3.843, "b": 8.017, "c": 9.953, "alpha": 80.62, "beta": 86.34, "gamma": 80.18}, "sites": [["N", "2i", 0.0171, 0.3779, 0.1152], ["H", "2i", 0.083, 0.4111, 0.6765], ["H", "2i", 0.1038, 0.7868, 0.0079], ["H", "2i", 0.2535, 0.6991, 0.2443], ["H", "2i", 0.3492, 0.4768, 0.3091], ["Hg", "2i", 0.1337, 0.1245, 0.3101], ["C", "2i", 0.0565, 0.6579, 0.0048], ["C", "2i", 0.0751, 0.5363, 0.123], ["C", "2i", 0.1547, 0.5779, 0.2567], ["Cl", "2i", 0.3009, 0.7816, 0.5259], ["Cl", "2i", 0.3963, 0.0161, 0.819]], "relaxed_in": "r²SCAN+rVV10", "starting_structure": "a measured one from the Crystallography Open Database"}, "ground_state": {"method": "r²SCAN+rVV10", "program": "dft", "energy_above_hull_meV_per_atom": 227, "band_gap_eV": 2.87, "band_gap_with_spin_orbit_eV": 2.85, "magnetic_order": "none"}, "notes_on_the_results": {"notes": ["With 2% less and more volume (steps of 0.02 in ln V), and the shape and atoms relaxed, the pressure changes by +0.29 and −0.25 GPa, which is a bulk modulus of 13.6 GPa. Each 1% of volume changes a by 0.34%, b by 0.43% and c by 0.22%, and the angles too.", "The r²SCAN+rVV10 gap changes by −39 meV when squeezed and by +43 meV when stretched, so dE/d ln V is 2.05 eV and dE/dP is −151.5 meV per GPa.", "The least direct gap changes by −35 meV when squeezed and by +38 meV when stretched, so its dE/d ln V is 1.82 eV and its dE/dP is −134.5 meV per GPa."]}, "run_times": {"this_property": ["r²SCAN+rVV10 relaxation in a fixed cell, 11 runs (22 atoms, 144 k-points): from 14 s (1 step) to 51 s (8 steps) on 16 vCPUs, summing to 5.6 min.", "r²SCAN+rVV10 single point with band energies, 3 runs (22 atoms, 36 k-points): from 8 s (bands at 59 k-points) to 15 s (bands at 86 k-points) on 16 vCPUs (Intel Xeon), summing to 33 s.", "Together these used 99 vCPU-minutes."]}}